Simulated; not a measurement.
{"material": "amorphous Si₇₅Al₁₆Ge₉ oxide", "family": "silicate glasses and oxynitrides", "design": {"base": "Si", "second": "Ge", "second_percent": 9, "third": "Al", "third_percent": 16, "fourth": null, "fourth_percent": 0, "nitrogen": 0}, "nominal_atomic_percent": {"Al": 5.48, "Ge": 3.08, "O": 65.75, "Si": 25.68}, "method": "One cell of this glass, which learned potentials quenched from the melt and DFT then relaxed. One cell's values scatter about the glass's. Springs kept the hot anions from pairing. So fast a quench leaves more disorder than a real glass has, and the composition may really crystallise or unmix. VASP then calculated the cells in r²SCAN+rVV10 at one k-point, without spin. A cell counts as relaxed if no force is over 0.15 eV/Å. A learned potential proposes how the ions follow a strain or a field, and directions in which it slides are pinned. That can leave one cell's modulus a fifth too high. The moduli are Voigt's averages, an upper bound. Neighbours are counted within 1.32 times the cation's usual distance to its three nearest anions, and their means are over the cations. The mean bond length averages each kind of bond's median. The formation energy is from the elements' crystals and molecules, whose runs had their own cutoff and k-meshes, with no correction. The electrons' responses are plain r²SCAN's. The spectrum is of independent electrons on a finer mesh, with the empty bands raised by HSE06's shift. Tauc's line is fitted where α is 30,000 to 200,000 per cm, and no gap is given where it ends well below the cells' lowest transitions. The index is at 633 nm, from ε∞ in a finite field, with that spectrum's dispersion.", "check_against_measurements": {"summary": "Against measurements on dense films and bulk glasses of oxides and oxynitrides, this method's mean error, and its root-mean-square error in a change, were: density 1% low and 5% (45 cases); Young's modulus 18% low and 21% (29 cases); index 1% high and 3% (34 cases); dielectric constant κ 3% low and 37% (76 cases); Tauc gap 13% low and 23% (31 cases, and 1 with no value). Over amorphous materials of all sorts, they were 1% high and 2% for 50 bond lengths, and 1% high and 13% for 53 coordination numbers. No formation energy or thermal conductivity was compared.", "properties": {"density": {"bar": "met", "least_change_taken_as_resolved": "12%"}, "Young's modulus": {"bar": "missed, with an error in a change of 21% (23% among films), against a bar of 11% and 64% for predicting no change", "least_change_taken_as_resolved": "26%"}, "refractive index": {"bar": "missed, with an error in a change of 4.1% among films, against a bar of 3.5% and 19% for predicting no change", "least_change_taken_as_resolved": "7%"}, "dielectric constant κ": {"bar": "missed, with an error in a change of 37% (45% among films), against a bar of 15% and 90% for predicting no change", "least_change_taken_as_resolved": "57%"}, "Tauc gap": {"bar": "missed, with an error in a change of 23%, against a bar of 9% and 39% for predicting no change", "least_change_taken_as_resolved": "26%"}, "mean bond length": {"bar": "missed, with an error in a change of 2.7% among films, against a bar of 2% and 22% for predicting no change", "least_change_taken_as_resolved": "4%"}, "mean coordination number": {"bar": "missed, with an error in a change of 13% (15% among films), against a bar of 10% and 69% for predicting no change", "least_change_taken_as_resolved": "17%"}}}, "atoms_in_the_cell": {"Al": 6, "Ge": 3, "O": 67, "Si": 26}, "density_g_per_cm3": 2.309, "youngs_modulus_gpa": 71.262, "mean_coordination": 4.029, "mean_bond_length_angstrom": 1.655, "formation_energy_ev_per_atom": -2.851, "bulk_modulus_gpa": 45.132, "shear_modulus_gpa": 28.808, "failures": [], "structure_from_the_learned_potential": {"cubic_cell_side_angstrom": 11.64, "positions_angstrom": {"Al": [[8.651, 7.636, 4.947], [4.642, 8.422, 5.456], [2.78, 1.406, 4.13], [1.201, 1.018, 1.461], [7.808, 5.165, 6.985], [3.051, 8.197, 3.173]], "Ge": [[0.775, 3.814, 8.798], [0.576, 2.546, 6.194], [11.628, 3.128, 3.226]], "O": [[2.875, 8.726, 5.054], [4.956, 3.053, 1.056], [4.703, 7.574, 3.864], [0.157, 4.205, 5.831], [4.95, 11.366, 2.966], [1.595, 5.311, 8.396], [3.906, 4.657, 5.592], [6.375, 9.176, 2.655], [10.831, 1.513, 6.273], [5.28, 4.606, 3.233], [1.241, 10.81, 4.826], [11.044, 4.77, 3.068], [1.321, 7.124, 3.385], [11.056, 6.46, 6.892], [0.778, 7.908, 8.631], [3.892, 2.654, 3.824], [7.141, 4.168, 1.476], [6.319, 4.466, 6.541], [10.627, 4.808, 0.441], [0.167, 0.019, 2.4], [6.666, 2.285, 3.188], [7.313, 11.408, 3.784], [11.482, 9.275, 3.235], [2.654, 0.664, 2.511], [10.793, 4.157, 8.263], [5.097, 7.616, 6.931], [4.693, 9.283, 8.871], [3.032, 9.698, 2.333], [2.579, 4.869, 3.393], [4.793, 11.597, 7.57], [6.267, 6.737, 1.701], [11.04, 7.063, 1.809], [8.471, 9.138, 5.899], [10.232, 7.287, 4.316], [7.209, 8.498, 8.387], [4.072, 2.014, 10.536], [8.236, 6.859, 6.599], [0.85, 3.637, 10.533], [7.566, 5.98, 11.255], [0.598, 6.269, 10.613], [3.223, 0.781, 5.668], [4.524, 2.575, 7.157], [5.521, 9.851, 5.085], [10.298, 11.349, 4.496], [4.229, 4.903, 8.168], [9.219, 4.515, 6.244], [8.376, 1.543, 5.242], [6.115, 3.947, 10.336], [5.589, 6.597, 9.487], [10.24, 2.268, 3.742], [3.843, 4.726, 10.778], [3.042, 6.953, 9.612], [2.647, 10.08, 7.239], [1.467, 5.167, 1.113], [3.209, 7.017, 1.85], [0.444, 8.869, 6.307], [1.786, 0.872, 11.49], [1.216, 2.316, 4.503], [4.054, 11.418, 0.455], [1.401, 2.522, 7.753], [0.741, 2.661, 1.776], [5.853, 1.17, 5.464], [7.274, 7.142, 4.082], [9.905, 8.504, 7.995], [3.171, 11.314, 9.593], [8.8, 5.958, 1.992], [7.837, 5.239, 8.726]], "Si": [[3.698, 11.103, 2.004], [4.752, 3.372, 11.113], [0.497, 4.913, 11.499], [4.798, 4.139, 6.852], [3.802, 10.565, 8.317], [10.343, 5.598, 1.831], [3.261, 0.608, 10.92], [9.913, 1.218, 4.94], [7.423, 5.724, 1.214], [4.593, 1.119, 6.45], [11.371, 7.693, 3.271], [7.032, 1.248, 4.39], [11.611, 10.795, 3.718], [2.122, 5.979, 2.323], [1.467, 6.647, 9.323], [6.061, 10.406, 3.673], [3.915, 4.224, 4.036], [5.965, 3.444, 2.306], [6.168, 7.611, 3.052], [1.8, 9.684, 5.894], [11.334, 7.955, 7.426], [8.429, 8.355, 7.298], [10.656, 4.894, 6.787], [5.64, 8.077, 8.365], [6.895, 5.338, 9.96], [4.082, 5.727, 9.515]]}}, "structure_relaxed_by_dft": {"cubic_cell_side_angstrom": 11.621, "positions_angstrom": {"Al": [[8.631, 7.609, 4.932], [4.62, 8.394, 5.453], [2.79, 1.384, 4.125], [1.187, 1.023, 1.461], [7.8, 5.151, 6.953], [3.035, 8.176, 3.166]], "Ge": [[0.789, 3.814, 8.775], [0.606, 2.543, 6.179], [11.621, 3.138, 3.237]], "O": [[2.864, 8.718, 5.04], [4.941, 3.062, 1.067], [4.681, 7.549, 3.864], [0.177, 4.2, 5.79], [4.922, 11.34, 2.985], [1.614, 5.311, 8.378], [3.87, 4.63, 5.596], [6.35, 9.151, 2.658], [10.83, 1.522, 6.276], [5.274, 4.604, 3.249], [1.247, 10.818, 4.818], [11.013, 4.775, 3.069], [1.329, 7.106, 3.374], [11.047, 6.456, 6.86], [0.776, 7.903, 8.608], [3.899, 2.633, 3.815], [7.134, 4.17, 1.478], [6.304, 4.468, 6.509], [10.601, 4.804, 0.438], [0.147, 0.03, 2.397], [6.667, 2.281, 3.187], [7.301, 11.385, 3.772], [11.492, 9.26, 3.248], [2.637, 0.657, 2.508], [10.79, 4.147, 8.218], [5.068, 7.59, 6.928], [4.678, 9.262, 8.869], [3.013, 9.675, 2.323], [2.568, 4.84, 3.385], [4.8, 11.571, 7.572], [6.241, 6.722, 1.687], [11.031, 7.065, 1.801], [8.445, 9.122, 5.864], [10.211, 7.274, 4.302], [7.19, 8.485, 8.36], [4.062, 2.014, 10.523], [8.222, 6.847, 6.582], [0.848, 3.625, 10.511], [7.562, 5.974, 11.225], [0.598, 6.256, 10.59], [3.221, 0.781, 5.675], [4.527, 2.568, 7.172], [5.511, 9.818, 5.09], [10.278, 11.326, 4.506], [4.234, 4.901, 8.163], [9.211, 4.512, 6.2], [8.363, 1.533, 5.253], [6.092, 3.95, 10.322], [5.585, 6.591, 9.475], [10.235, 2.267, 3.756], [3.82, 4.725, 10.772], [3.043, 6.96, 9.603], [2.64, 10.066, 7.233], [1.458, 5.151, 1.112], [3.22, 6.995, 1.845], [0.44, 8.868, 6.283], [1.778, 0.871, 11.477], [1.236, 2.3, 4.49], [4.053, 11.403, 0.457], [1.439, 2.526, 7.734], [0.737, 2.667, 1.777], [5.842, 1.165, 5.457], [7.252, 7.109, 4.073], [9.885, 8.498, 7.968], [3.158, 11.296, 9.581], [8.784, 5.979, 1.981], [7.818, 5.231, 8.693]], "Si": [[3.682, 11.08, 2.002], [4.735, 3.373, 11.104], [0.491, 4.9, 11.477], [4.789, 4.132, 6.847], [3.797, 10.545, 8.312], [10.324, 5.601, 1.827], [3.252, 0.611, 10.904], [9.903, 1.216, 4.953], [7.411, 5.723, 1.202], [4.593, 1.114, 6.458], [11.363, 7.68, 3.27], [7.025, 1.244, 4.39], [11.593, 10.787, 3.718], [2.129, 5.958, 2.313], [1.47, 6.649, 9.305], [6.046, 10.383, 3.679], [3.904, 4.204, 4.038], [5.959, 3.444, 2.313], [6.142, 7.582, 3.049], [1.798, 9.682, 5.882], [11.314, 7.95, 7.403], [8.411, 8.351, 7.274], [10.65, 4.89, 6.743], [5.624, 8.057, 8.358], [6.885, 5.33, 9.933], [4.07, 5.723, 9.508]]}}, "run_times": ["melt and quench on the learned potential PET-MAD-S 1.6 (with VASP's single points, to correct its pressure), 6 runs (100 to 102 atoms): 4,518 to 6,684 s each on 4 vCPUs (AMD EPYC, Intel Xeon).", "r²SCAN+rVV10 relaxation in VASP, 6 runs (100 to 102 atoms): 471 to 1,527 s each on 16 vCPUs (AMD EPYC, Intel Xeon).", "r²SCAN response to a field in VASP, 4 runs (100 to 102 atoms): 878 to 2,119 s each on 16 vCPUs (AMD EPYC, Intel Xeon).", "r²SCAN+rVV10 force constants in VASP, 4 runs (100 to 102 atoms): 1,044 to 1,245 s each on 16 vCPUs (AMD EPYC, Intel Xeon).", "r²SCAN+rVV10 elastic constants in VASP, 6 runs (100 to 102 atoms): 1,814 to 2,762 s each on 16 vCPUs (AMD EPYC, Intel Xeon).", "HSE06 levels in VASP, 4 runs (100 to 102 atoms): 152 to 228 s each on 16 vCPUs (AMD EPYC, Intel Xeon).", "r²SCAN optical spectrum in VASP, 4 runs (100 to 102 atoms): 567 to 1,189 s each on 16 vCPUs (AMD EPYC, Intel Xeon).", "r²SCAN response to a field in VASP (again, by damped steps, as the Born charges had missed their sum rule), 3 runs (100 to 102 atoms): 1,461 to 2,928 s each on 16 vCPUs (AMD EPYC, Intel Xeon)."]}